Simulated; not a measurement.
{"material": "amorphous SiO₂/largely crystalline HfO₂ with an oxide layer of 75% Li and 25% Th", "family": "dipole layers between amorphous silica and largely crystalline hafnia", "design": {"dopant": "Th", "codopant": "Li", "share": 75}, "added_cations_1e14_per_cm2": {"Li": 5.44, "Th": 1.81}, "method": "Learned potentials made this structure. NEP89 quenched the two films, and PET-MAD relaxed them, and then, with every mass set to 25 u, melted the middle of the stack at 5000 K, held it at 3200 K for 4.5 ps, cooled it to 1400 K in 9 ps and then to 100 K, and relaxed it. r²SCAN at 500 eV (PAW, Γ point, dipole correction) then relaxed it for up to 12 steps, towards 0.12 eV/Å. Atoms tagged 0 stayed where the potentials put them, and those tagged 2 moved as one body. The undoped stacks' and crystalline oxides' values were calculated beforehand in the DFT code, with the same PAW files. A threshold shift is the vacuum step of a blank, which is the same stack with a layer of HfO₂, less this stack's.", "check_against_measurements": "This method missed its check: for six elements, differences between mean shifts were 0.32 V off, where 0.25 was allowed and predicting no change gives 0.44. That supports a large change's direction, and not its size. The other quantities are unchecked. No measured shift was compared for Li. No measured shift was compared for Th.", "limits": "There is no silicon channel, gate metal or fixed charge, and the layer was put at the interface by hand. The potentials have no explicit long-range electrostatics. PET-MAD's energies favour large dipoles more than r²SCAN's do, so it probably exaggerates differences between layers. The slab's free faces can set its gap. The melt's height is fixed by an assumed volume for each oxide, which the added thickness mostly repeats.", "note": "This is one small glass. Its step scatters from glass to glass by 0.6 to 1.2 V, depending on the layer, so only the mean of many is a prediction. A state's shares are as the DFT code divides it among the atoms, and another division would give other shares.", "zero_of_the_shifts": "The blank only adds HfO₂ to HfO₂, which should shift nothing, yet its vacuum step lies 0.26 ± 0.05 V from that of the stack with no layer, for an unknown cause. So the zero of these shifts is unsure by about that much, and those from the blank were mostly more negative than the measured ones.", "threshold_shift_of_all_cells_V": {"mean": -0.895, "standard_error": 0.072, "cells": 128, "mean_from_the_stack_with_no_layer": -0.631}, "r2SCAN": {"vacuum_step_hafnia_less_silica_eV": 0.167, "slab_gap_eV": 3.898, "highest_filled_state_shares": {"O": 0.94, "Si": 0.04, "Hf": 0.01, "Li": 0.02, "Th": 0.0}, "lowest_empty_state_shares": {"O": 0.7, "Si": 0.26, "Hf": 0.01, "Li": 0.04, "Th": 0.0}, "threshold_shift_V": -1.629, "largest_force_left_eV_per_angstrom": 0.091, "dopants": {"Li": {"effective_coordination_number": 3.38, "oxygen_bond_angstrom": 1.965, "share_of_its_oxygens_on_Si": 0.65, "share_of_its_oxygens_on_Hf": 0.65}, "Th": {"effective_coordination_number": 6.01, "oxygen_bond_angstrom": 2.331, "share_of_its_oxygens_on_Si": 0.15, "share_of_its_oxygens_on_Hf": 0.92}}, "Si_O_Si_bridges": 41, "oxygens_on_one_Si": 14, "O_O_bonds": 0}, "structure_from_the_learned_potentials": {"cell_angstrom": [10.5, 10.5, 28.0], "elements": "O Si O O O O O O O O O O O Si Si Si O O Si Si O O O O Si Si O Si Si O Si O Si O O O O Si O Si Si O O O Si O O O O O Si O O O O O O O Si O Si O Si O O Si Si Si Si O O O Hf O O Hf Hf O O O O O O O O O O O O Hf O O O Hf O Hf O O O O O O Hf O Hf O O Hf Hf Hf O O Hf O O O Hf Hf O O O O Hf O Hf Hf O Hf O Hf O Hf O O Hf Hf O O O Hf O O O Hf O O Li O Li Li O O Th Th Li O Li O Li", "tags": "011001110001000011001101111100011001001110000010100101100001111000110011111211222221112122211112112122211122112122221122112121221122211222111212111111111111111", "positions_angstrom": [[9.02, 7.674, 6.176], [7.694, 8.125, 12.072], [3.885, 7.86, 10.379], [6.569, 7.898, 8.786], [5.704, 0.952, 7.828], [3.745, 7.592, 12.958], [8.887, 2.659, 11.98], [2.578, 1.581, 10.029], [7.184, 9.766, 6.238], [5.627, 4.313, 5.61], [6.888, 3.154, 7.495], [1.033, 3.139, 11.538], [9.786, 10.264, 6.136], [10.114, 6.482, 6.514], [3.222, 9.884, 6.456], [6.782, 3.162, 5.867], [4.036, 5.155, 14.082], [8.56, 7.375, 13.157], [4.653, 4.762, 6.876], [9.652, 3.538, 6.151], [5.469, 5.575, 10.27], [2.676, 1.523, 12.744], [3.261, 10.345, 8.008], [5.773, 2.905, 9.886], [3.32, 6.626, 14.196], [2.3, 7.898, 9.95], [1.863, 9.48, 9.878], [7.958, 7.018, 14.654], [9.175, 4.836, 8.773], [6.327, 1.685, 5.376], [5.993, 0.391, 6.304], [6.959, 10.233, 10.058], [4.628, 8.198, 11.778], [0.166, 2.249, 6.009], [3.303, 5.57, 6.451], [7.546, 9.704, 12.5], [5.41, 5.811, 7.842], [2.508, 6.942, 6.868], [4.9, 9.824, 11.671], [5.129, 4.115, 10.909], [7.682, 8.913, 9.424], [2.224, 7.022, 8.461], [3.272, 8.268, 6.376], [9.987, 6.098, 8.106], [8.67, 9.215, 6.667], [1.891, 0.118, 5.835], [8.419, 8.094, 10.623], [4.352, 3.371, 7.712], [6.493, 1.383, 12.273], [10.084, 5.055, 5.704], [0.534, 0.724, 6.538], [9.87, 4.501, 10.189], [1.067, 7.062, 6.157], [4.992, 9.966, 14.347], [9.342, 6.549, 15.384], [8.748, 9.251, 8.288], [8.274, 3.358, 5.295], [9.363, 3.619, 7.734], [5.638, 2.512, 8.301], [3.589, 3.66, 11.18], [6.381, 10.461, 11.579], [4.821, 2.486, 14.73], [10.034, 3.746, 11.694], [4.597, 10.316, 5.736], [0.81, 0.624, 8.168], [6.348, 6.304, 9.042], [2.486, 2.451, 11.423], [6.206, 9.648, 15.279], [2.168, 0.381, 9.058], [7.698, 5.417, 9.037], [6.165, 7.601, 11.885], [1.36, 7.034, 10.884], [2.23, 10.188, 18.614], [9.251, 4.154, 16.875], [2.543, 8.902, 17.162], [2.258, 1.016, 22.272], [0.412, 2.688, 17.148], [0.509, 9.076, 19.107], [4.008, 7.415, 22.704], [4.007, 10.222, 22.645], [7.506, 10.224, 22.652], [7.509, 2.165, 22.703], [4.008, 4.972, 22.65], [9.04, 1.611, 17.462], [6.175, 1.597, 17.624], [1.433, 9.366, 14.473], [9.248, 5.019, 20.696], [7.373, 0.282, 15.16], [9.257, 7.74, 20.889], [9.257, 1.018, 22.275], [5.756, 10.267, 20.691], [5.808, 4.138, 16.653], [3.827, 7.206, 15.596], [7.576, 2.963, 17.181], [0.562, 3.736, 18.966], [2.258, 6.267, 22.277], [4.031, 3.769, 18.958], [7.558, 9.605, 18.97], [9.247, 10.268, 20.691], [6.136, 6.826, 17.792], [7.506, 4.975, 22.658], [5.757, 5.019, 20.696], [5.759, 1.017, 22.276], [7.326, 3.919, 18.924], [5.617, 5.129, 18.557], [0.771, 1.022, 18.33], [4.008, 2.163, 22.702], [0.509, 3.603, 21.177], [1.408, 0.745, 14.25], [2.127, 5.086, 18.557], [2.256, 5.014, 20.694], [9.993, 4.868, 12.862], [4.01, 8.852, 21.174], [2.259, 2.488, 20.885], [5.758, 7.74, 20.891], [2.255, 10.263, 20.69], [5.72, 4.169, 14.308], [4.419, 7.808, 17.365], [0.506, 10.222, 22.642], [0.509, 7.415, 22.702], [5.622, 9.48, 16.835], [3.824, 0.936, 18.463], [0.508, 8.852, 21.173], [7.813, 3.029, 14.799], [7.508, 3.608, 21.18], [9.455, 10.26, 18.401], [7.509, 7.416, 22.705], [4.009, 3.604, 21.176], [0.353, 3.307, 15.075], [9.32, 4.502, 14.82], [0.51, 2.163, 22.702], [9.257, 6.269, 22.28], [5.76, 2.49, 20.891], [0.857, 6.334, 17.789], [5.743, 10.438, 18.626], [5.759, 6.268, 22.281], [9.258, 2.492, 20.889], [0.507, 4.973, 22.648], [4.198, 9.02, 19.086], [8.153, 1.31, 13.689], [3.772, 6.255, 18.471], [2.258, 7.737, 20.887], [1.722, 6.344, 14.291], [7.508, 8.857, 21.177], [2.207, 3.92, 16.895], [1.95, 1.424, 16.041], [1.915, 4.463, 14.969], [10.009, 0.855, 13.829], [4.568, 1.018, 13.5], [7.199, 2.791, 11.315], [7.256, 5.559, 14.534], [5.978, 4.005, 12.275], [0.785, 7.914, 16.111], [4.007, 2.433, 16.852], [0.904, 5.875, 9.583], [9.685, 9.268, 16.76], [9.573, 5.102, 18.687], [6.969, 8.179, 15.085], [0.713, 6.529, 12.586]]}, "structure_after_r2SCAN": {"cell_angstrom": [10.5, 10.5, 28.0], "elements": "O Si O O O O O O O O O O O Si Si Si O O Si Si O O O O Si Si O Si Si O Si O Si O O O O Si O Si Si O O O Si O O O O O Si O O O O O O O Si O Si O Si O O Si Si Si Si O O O Hf O O Hf Hf O O O O O O O O O O O O Hf O O O Hf O Hf O O O O O O Hf O Hf O O Hf Hf Hf O O Hf O O O Hf Hf O O O O Hf O Hf Hf O Hf O Hf O Hf O O Hf Hf O O O Hf O O O Hf O O Li O Li Li O O Th Th Li O Li O Li", "tags": "011001110001000011001101111100011001001110000010100101100001111000110011111211222221112122211112112122211122112122221122112121221122211222111212111111111111111", "positions_angstrom": [[9.02, 7.674, 6.176], [7.855, 8.115, 12.014], [3.969, 7.909, 10.337], [6.569, 7.898, 8.786], [5.704, 0.952, 7.828], [3.932, 7.574, 12.905], [9.028, 2.701, 11.884], [2.679, 1.571, 9.998], [7.184, 9.766, 6.238], [5.627, 4.313, 5.61], [6.888, 3.154, 7.495], [1.161, 3.135, 11.402], [9.786, 10.264, 6.136], [10.114, 6.482, 6.514], [3.222, 9.884, 6.456], [6.782, 3.162, 5.867], [4.394, 5.194, 14.086], [8.794, 7.354, 13.022], [4.653, 4.762, 6.876], [9.652, 3.538, 6.151], [5.486, 5.6, 10.273], [2.871, 1.616, 12.723], [3.261, 10.345, 8.008], [5.834, 2.915, 9.869], [3.591, 6.612, 14.162], [2.375, 7.912, 9.952], [1.885, 9.481, 9.88], [8.351, 7.063, 14.585], [9.175, 4.836, 8.773], [6.327, 1.685, 5.376], [5.993, 0.391, 6.304], [7.04, 10.234, 10.06], [4.768, 8.228, 11.722], [0.166, 2.249, 6.009], [3.303, 5.57, 6.451], [7.745, 9.689, 12.441], [5.41, 5.811, 7.842], [2.508, 6.942, 6.868], [5.023, 9.847, 11.635], [5.252, 4.129, 10.92], [7.697, 8.899, 9.422], [2.224, 7.022, 8.461], [3.272, 8.268, 6.376], [9.987, 6.098, 8.106], [8.67, 9.215, 6.667], [1.891, 0.118, 5.835], [8.514, 8.053, 10.538], [4.352, 3.371, 7.712], [6.677, 1.395, 12.257], [10.084, 5.055, 5.704], [0.534, 0.724, 6.538], [9.943, 4.549, 10.152], [1.067, 7.062, 6.157], [5.444, 9.95, 14.192], [9.782, 6.664, 15.243], [8.748, 9.251, 8.288], [8.274, 3.358, 5.295], [9.363, 3.619, 7.734], [5.638, 2.512, 8.301], [3.715, 3.688, 11.18], [6.523, 10.456, 11.615], [5.253, 2.533, 14.684], [10.19, 3.769, 11.621], [4.597, 10.316, 5.736], [0.81, 0.624, 8.168], [6.348, 6.304, 9.042], [2.625, 2.474, 11.377], [6.626, 9.701, 15.185], [2.168, 0.381, 9.058], [7.698, 5.417, 9.037], [6.308, 7.625, 11.821], [1.465, 7.042, 10.902], [2.671, 10.36, 18.511], [9.717, 4.282, 16.799], [2.975, 9.083, 17.051], [2.742, 1.188, 22.161], [0.852, 2.806, 17.117], [0.982, 9.222, 18.991], [4.491, 7.587, 22.593], [4.491, 10.394, 22.534], [7.99, 10.396, 22.542], [7.993, 2.337, 22.592], [4.492, 5.144, 22.539], [9.487, 1.744, 17.371], [6.635, 1.71, 17.528], [1.798, 9.552, 14.401], [9.732, 5.191, 20.585], [7.76, 0.352, 15.098], [9.741, 7.912, 20.778], [9.741, 1.19, 22.164], [6.24, 10.439, 20.58], [6.221, 4.24, 16.554], [4.005, 7.272, 15.557], [8.015, 3.079, 17.102], [1.034, 3.901, 18.88], [2.742, 6.438, 22.166], [4.497, 3.925, 18.837], [8.026, 9.716, 18.86], [9.731, 10.439, 20.58], [6.541, 6.943, 17.567], [7.99, 5.146, 22.547], [6.241, 5.19, 20.585], [6.243, 1.189, 22.165], [7.783, 4.079, 18.809], [6.074, 5.291, 18.45], [1.191, 1.196, 18.334], [4.492, 2.335, 22.592], [0.993, 3.775, 21.066], [1.64, 0.926, 14.256], [2.588, 5.239, 18.453], [2.739, 5.186, 20.583], [10.247, 4.879, 12.783], [4.494, 9.024, 21.063], [2.743, 2.66, 20.774], [6.242, 7.912, 20.78], [2.739, 10.435, 20.578], [6.107, 4.231, 14.272], [4.798, 7.941, 17.257], [0.99, 10.394, 22.531], [0.993, 7.587, 22.592], [6.015, 9.592, 16.724], [4.299, 1.073, 18.408], [0.992, 9.024, 21.062], [8.218, 3.114, 14.747], [7.992, 3.78, 21.069], [9.914, 10.395, 18.306], [7.993, 7.588, 22.594], [4.493, 3.775, 21.065], [0.742, 3.279, 14.966], [9.742, 4.568, 14.78], [0.994, 2.335, 22.591], [9.74, 6.441, 22.169], [6.244, 2.662, 20.78], [1.304, 6.478, 17.71], [6.21, 10.544, 18.518], [6.243, 6.44, 22.17], [9.742, 2.663, 20.778], [0.991, 5.145, 22.537], [4.659, 9.147, 18.969], [8.431, 1.404, 13.6], [4.229, 6.415, 18.42], [2.742, 7.909, 20.776], [2.0, 6.295, 14.236], [7.991, 9.029, 21.066], [2.638, 4.065, 16.784], [2.36, 1.519, 16.049], [2.312, 4.427, 14.884], [10.27, 0.939, 13.669], [4.871, 1.062, 13.516], [7.333, 2.77, 11.23], [7.664, 5.598, 14.519], [6.204, 4.038, 12.212], [1.235, 8.034, 16.025], [4.438, 2.567, 16.818], [0.852, 5.964, 9.617], [10.169, 9.445, 16.646], [10.067, 5.295, 18.581], [7.392, 8.237, 15.034], [0.929, 6.525, 12.596]]}, "run_times": ["melt and quench of 2 cells with the learned potential PET-MAD, 64 runs (159 atoms): 2,558 to 6,768 s each on 4 vCPUs (AMD EPYC, Intel Xeon).", "r²SCAN relaxation, 128 runs (159 atoms): 116 to 1,027 s each on 16 vCPUs (AMD EPYC, Intel Xeon).", "HSE06 single point, 4 runs (159 atoms): 545 to 753 s each on 16 vCPUs (Intel Xeon)."]}